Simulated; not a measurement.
{"formula": "BaCo(SeO3)2", "space_group": "C2/c", "property": "orbital make-up of the electronic states", "method": {"name": "r²SCAN+U (U = 2.3 eV on Co), with Löwdin's projections of the states", "program": "our DFT code", "known_error": "In our tests on eleven compounds of Cr to Ni, VASP's U, which acts on other orbitals than our DFT code's, gave the d states 1 to 9 points more of the valence edge, in one made the lowest empty state another band's, and moved the d states' centre up by up to 0.4 eV and the anion's p down by up to 0.6 in the five where those were compared, while another choice of orbitals often changes a share by 10 to 60% of itself."}, "notes": ["Our DFT code projects the states on free atoms' orbitals, made orthogonal by Löwdin's method, and our own script averages over energy, so counts and shares are approximate.", "A shell's centre is the mean energy of the middle 80% of its filled states, over all its element's atoms, and its marks are the means around their 10% and 90% points. Its count includes its share of the bonds, so a formally empty shell has one too.", "What a shell has below the lowest energy that is counted, as in the 2s bands of N, O and F, is left out, so its count can be short.", "Energies are from the valence-band top, and states are counted down to −12 eV, or −17 for Ba 5p. A shell may have gaps between its marks, so its centre is a mean and needn't be a level. Weight in a distant band can pull a mark far out, and the centre too.", "The U lowers the filled states of the shell that it acts on and raises the empty ones, so these figures depend on its size.", "The shares of the highest filled and the lowest empty state are means over any states that are degenerate with them. Those within 0.3 eV can differ, since a flatter band nearby can outweigh that state.", "The rest of the states lies in shells that aren't named, such as most elements' outer s, or in no orbital, as between the atoms. Most metals' empty p shells aren't projected on, so their neighbours' counts and shares take in part of that weight.", "The empty d shell of Ba is projected on for the shares, and not for the counts.", "The d shell of Ba is wide enough to take in part of the neighbours' states, so its weight in the filled states can be too high.", "These states are calculated without spin–orbit coupling, which would split Ba 5p and Se 4p.", "The remaining notes are on the crystal's structure and ground state.", "In our tests on oxides, the gap in r²SCAN with a U missed measured ones by 0.5 eV on average, and was about as often too wide as too narrow.", "r²SCAN+U can choose the wrong magnetic order, or give one to a crystal that really has none."], "caution": "The crystal's structure or ground state is in some doubt; see the notes after the results.", "values": {"filled_shells": {"Ba 5p": {"electrons_per_atom": 6.0, "centre_eV": -10.56, "lower_mark_eV": -11.2, "upper_mark_eV": -9.6}, "Co 3d": {"electrons_per_atom": 7.2, "centre_eV": -2.7, "lower_mark_eV": -5.4, "upper_mark_eV": -0.4}, "Se 4p": {"electrons_per_atom": 2.1, "centre_eV": -5.14, "lower_mark_eV": -7.1, "upper_mark_eV": -1.5}, "O 2p": {"electrons_per_atom": 5.0, "centre_eV": -2.85, "lower_mark_eV": -6.5, "upper_mark_eV": -0.8}}, "shares_within_0.3_eV_of_the_valence_band_top_percent": {"O 2p": 57, "Co 3d": 35, "Se 4p": 3, "Ba 5d": 1, "the rest": 5}, "shares_within_0.3_eV_of_the_conduction_band_bottom_percent": {"Co 3d": 85, "O 2p": 6, "Se 4p": 3, "the rest": 5}, "shares_of_the_highest_filled_state_percent": {"O 2p": 65, "Co 3d": 28, "Se 4p": 2, "Ba 5d": 1, "the rest": 5}, "shares_of_the_lowest_empty_state_percent": {"Co 3d": 72, "O 2p": 7, "Se 4p": 6, "Ba 5d": 2, "the rest": 13}}, "structure": {"cell": {"a": 7.894, "b": 5.291, "c": 15.915, "beta": 95.13}, "sites": [["Ba", "4e", 0, 0.0238, 0.25], ["Co", "4a", 0, 0, 0], ["Se", "8f", 0.1492, 0.4994, 0.4074], ["O", "8f", 0.0386, 0.2232, 0.9034], ["O", "8f", 0.0094, 0.2831, 0.0844], ["O", "8f", 0.1843, 0.4678, 0.3057]], "relaxed_in": "r²SCAN+U (U = 2.3 eV on Co)", "starting_structure": "a calculated one from the Open Quantum Materials Database"}, "ground_state": {"method": "r²SCAN+U", "program": "our DFT code", "energy_above_hull_meV_per_atom": 44, "magnetic_order": "antiferromagnetic"}, "notes_on_the_results": {"notes": ["The highest energy at which Ba 5p holds most of the states is −9.88 eV, and the next band begins 3.05 eV above that.", "The remaining notes are on the crystal's structure and ground state.", "The crystal lies 44 meV per atom above another structure of this formula, one from the Materials Project in space group Pnma.", "The electrons with a U may settle in several states, and this is the lowest that a search found in this cell."]}, "run_times": {"this_property": ["Our DFT code, r²SCAN+U single point with density of states, 2 runs (40 atoms, 54 k-points, 336-point k-mesh for the density of states, spin-polarised): 5.3 to 10 min each on 16 vCPUs (AMD EPYC).", "Of these, the runs added for the analysis of the shells (methods run: r²SCAN+U) used 85 vCPU-minutes.", "Of these, the runs added for the analysis of the band edges (methods run: r²SCAN+U) used 2.7 vCPU-hours.", "A calculation may also rest on runs that weren't added for it."]}}